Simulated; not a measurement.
{"formula": "Rb2AgH3", "space_group": "Fmmm", "property": "spin–orbit splittings at the band edges", "method": {"name": "r²SCAN with spin–orbit coupling", "program": "dft", "known_error": "In our tests on 11 semiconductors with no atom heavier than tellurium, r²SCAN's split-off energies were typically 5% under the measured ones (in Carrier and Wei, arXiv:cond-mat/0403409), while its gaps are usually too narrow, and its spin splittings have had only one test against measurement (Sakano et al., arXiv:1205.3005)."}, "notes": ["The bands, and so the gap, were made self-consistent with spin–orbit coupling, with no atom moved.", "The crystal has an inversion, which with time reversal keeps every level twofold, so no band's spins are split.", "Coordinates of k are in the reciprocal axes of the conventional cell.", "The remaining notes are on the crystal's structure and ground state.", "The gap in r²SCAN+rVV10 is typically 20 to 30% too narrow, by our tests."], "structure": {"cell": {"a": 7.921, "b": 11.763, "c": 13.28}, "sites": [["Rb", "8f", 0.25, 0.25, 0.25], ["Rb", "8g", 0.2368, 0, 0], ["Ag", "8i", 0, 0, 0.2214], ["H", "8i", 0, 0, 0.3517], ["H", "16m", 0, 0.1226, 0.1383]], "relaxed_in": "r²SCAN+rVV10", "starting_structure": "a calculated one from the Alexandria database"}, "values": {"r²SCAN_gap_without_the_coupling_eV": 1.68, "r²SCAN_gap_with_the_coupling_eV": 1.68, "valence_top_at": "Γ", "conduction_bottom_at": "zone-boundary point k = (0, 1, 1)", "valence_spin_splitting_meV": 0, "valence_spin_splitting_coefficient_α_eV_Å": 0, "conduction_spin_splitting_meV": 0, "conduction_spin_splitting_coefficient_α_eV_Å": 0}, "ground_state": {"method": "r²SCAN+rVV10", "program": "dft", "energy_above_hull_meV_per_atom": 57, "magnetic_order": "none"}, "notes_on_the_results": {"notes": ["Without the coupling, neither edge is a threefold level that lies clear of the other bands, so no split-off energy is given."]}, "run_times": {"this_property": ["r²SCAN single point, 2 runs (12 atoms): 10 s (32 k-points) and 19 s (189 k-points) on 4 vCPUs (Intel Xeon).", "r²SCAN single point with band energies, 2 runs (12 atoms, 32 k-points): 11 s (bands at 8 k-points) and 26 s (bands at 51 k-points) on 4 vCPUs (Intel Xeon).", "r²SCAN+SOC single point with band energies (12 atoms, 32 k-points, with a search for the band edges over many further k-points): 13 s on 16 vCPUs (Intel Xeon).", "Together these used 7.9 vCPU-minutes."]}}